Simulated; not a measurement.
{"reaction": "TaI5 + SiH4 → TaHI4 + SiH3I", "what": "Exchange of I in tantalum pentaiodide with SiH4, giving the hydride and SiH3–I, in the gas", "about": "Each species is calculated as one uncharged molecule in vacuum, in its lowest form found, whatever its form in a real solid, liquid or vapour. Molecules are chosen to fill series, and some have never been made.", "series": ["Exchange of X in TaX5 with SiH4, giving the hydride and SiH3–X, in the gas", "Exchange of I in TaI5 with a co-reactant, in the gas"], "method": {"program": "The DFT code, in Gaussian basis sets, with all electrons and scalar relativity (X2C).", "structures": "Shapes, conformers and spins were searched with the learned potential OrbMol-v2. The lowest few of each spin were then relaxed in PBE0-D3(BJ), which also gave the harmonic vibrations. That used x2c-TZVPPall on C and H, and the energies' basis on other atoms.", "energies": "Single points on those structures, each with a search for lower electronic states, in x2c-TZVPPall (quadruple zeta from K on) with added diffuse functions, and with no counterpoise correction. Open shells are unrestricted, and so is a singlet where that lowers it. Each species has the spin that is lowest in ωB97M-V, which is the main method. ωB97M(2) is a double hybrid.", "CCSD(T)": "On restricted Hartree–Fock orbitals, in x2c-TZVPPall, plus MP2's change on going to x2c-QZVPPall with added diffuse functions. Hf to Hg instead have cc-pwCVTZ-PP and cc-pwCVQZ-PP, with core potentials. The valence is correlated, with any shells just under it, and the rest is frozen. It isn't extrapolated to a complete basis.", "thermal_terms": "An ideal gas at 1 bar, of rigid rotors with PBE0-D3(BJ)'s unscaled harmonic vibrations. The entropy of modes under about 100 cm⁻¹ is damped by Grimme's formula. Only one conformer counts, so entropies and free energies of floppy molecules are rough. All the methods share these terms, and the spin–orbit shift.", "charges_and_bond_orders": "Intrinsic charges and spin populations come from the DFT code's own form of intrinsic atomic orbitals, and bond orders are Wiberg–Mayer indices in similar orbitals.", "spin_orbit_coupling": "Its shift is that of self-consistent two-component PBE0, in a triple-zeta basis with spin–orbit core potentials on heavy atoms. A light degenerate radical has its first-order lowering instead, and a free F, Cl or Br atom has its hydride's shift plus that lowering (an atom's from the DFT code's built-in PBE atom)."}, "check_against_measurements": "This reaction counts as unchecked, as the check had too few cases like it. On 30 measured exchange enthalpies (nearly all the mean, per ligand, of replacing all of a centre's halides, methyls or hydrides with HF or water), ωB97M-V is off by a mean of 5 kJ/mol (11%), and passes the marks that were set beforehand.", "check_of_the_search": "Of 139 random reactions that were searched again, with 2.5 times the effort and other random starts, 0 of 263 species and 2 of 32 saddles came out over 4 kJ/mol lower. The largest fall in a barrier was 41 kJ/mol (13%). The reaction enthalpies moved by a mean of 0.1 kJ/mol (0.04%). That leaves out 1 whose repeat hadn't ended.", "products_less_reactants": {"enthalpy_at_298_K_kJ_per_mol": {"ωB97M-V": 17.3, "PBE0-D3(BJ)": 25.8, "r²SCAN-D4": 25.9, "ωB97M(2)": 34.9, "CCSD(T)": 31.4}, "agreement": "The 5 values agree on its sign. They span 18 kJ/mol, or 102% of ωB97M-V's.", "its_parts_kJ_per_mol": {"ωB97M-V electronic energy": 14.1, "spin–orbit shift": 3.5, "PBE0-D3(BJ) zero-point energy": 3.3, "heating to 298 K": -3.5}, "PBE0-D3(BJ)_entropy_at_298_K_J_per_mol_K": 31, "ωB97M-V_Gibbs_energy_at_1_bar_kJ_per_mol": {"298 K": 8, "500 K": 1, "700 K": -7}, "D3(BJ)_dispersion's_part_of_PBE0's_value_kJ_per_mol": 8.9}, "barrier": {"path": "One step, in the reactant's spin, in which one molecule of silane passes a hydrogen to the centre and takes the ligand, through a four-membered ring. No other mechanism was searched, and one may be faster.", "search": "It's the lowest found in 16 tries with the learned potential OrbMol-v2, refined in PBE0-D3(BJ). It was followed downhill to both sides in PBE0-D3(BJ) too.", "check_against_measurements": "This kind of step is unchecked, as the check had no such case. A check on 9 measured activation energies (of β-hydride elimination from alkyls of B, Al and Ga, and of the decay of SiH4, Si2H6 and GeH4) missed its marks, as only 5 gave a saddle in PBE0. With ωB97M-V added for such saddles, 9 of the same cases give one, and ωB97M-V is off by a mean of 10 kJ/mol (6.3%), and most on Si2H6, whose saddle lies under its products. Its changes between like molecules are 83% off, and too few are clear for a verdict.", "from_the_separate_reactants_to_the_saddle_without_tunnelling": {"enthalpy_at_298_K_kJ_per_mol": {"ωB97M-V": 62.0, "PBE0-D3(BJ)": 52.3, "r²SCAN-D4": 65.8, "ωB97M(2)": 67.8, "CCSD(T)": 67.5}, "agreement": "The 5 values agree on its sign. They span 16 kJ/mol, or 25% of ωB97M-V's.", "its_parts_kJ_per_mol": {"ωB97M-V electronic energy": 56.7, "spin–orbit shift": 3.7, "PBE0-D3(BJ) zero-point energy": 4.9, "heating to 298 K": -3.3}, "PBE0-D3(BJ)_entropy_at_298_K_J_per_mol_K": -140, "ωB97M-V_Gibbs_energy_at_1_bar_kJ_per_mol": {"298 K": 104, "500 K": 133, "700 K": 163}, "D3(BJ)_dispersion's_part_of_PBE0's_value_kJ_per_mol": -23.3}, "saddle_in_PBE0-D3(BJ)": {"imaginary_wavenumber_cm⁻¹": 241, "breaking": [{"bond": "Si–H", "length_Å": 1.719, "order": 0.37}, {"bond": "Ta–I", "length_Å": 2.939, "order": 0.51}], "forming": [{"bond": "Ta–H", "length_Å": 1.824, "order": 0.41}, {"bond": "I–Si", "length_Å": 2.74, "order": 0.52}], "moving_hydrogen's_intrinsic_charge_e": -0.21, "centre's_intrinsic_charge_e": 0.78, "atoms_Å": "Ta 0.000 0.000 0.000; I 2.600 0.541 0.467; I -0.053 -0.989 2.767; I -2.176 -1.515 -0.370; I 0.314 0.367 -2.589; I -1.106 2.209 0.929; Si 1.352 -2.781 1.243; H 0.659 -1.698 0.102; H 2.400 -2.843 0.188; H 0.271 -3.766 1.030; H 2.110 -3.073 2.486"}}, "rates": {"method": "Transition-state theory for this one path, with no tunnelling or recrossing, for a free precursor molecule in 100 Pa of the co-reactant. It's capped where the step or its reverse would outrun the collisions of hard spheres 5 Å across. It's the forward rate alone, in the high-pressure limit, so a small molecule at a reactor's pressure can be far slower, and a surface far faster. The rates aren't checked against measurements, and an error of 10 kJ/mol changes one 8-fold at 300 °C. The methods share their entropies, whose error can be tenfold too, and isn't in the spread.", "200 °C": {"log10_of_the_rate_per_s": {"ωB97M-V": -4.3, "PBE0-D3(BJ)": -3.2, "r²SCAN-D4": -4.7, "ωB97M(2)": -4.9, "CCSD(T)": -4.9}, "spread_across_methods_in_powers_of_ten": 1.7, "in_ωB97M-V": {"set_by": "the saddle", "ΔH_kJ_per_mol": 63, "log10_of_the_prefactor_of_exp(−ΔH/RT)_per_s": 2.6}}, "300 °C": {"log10_of_the_rate_per_s": {"ωB97M-V": -3.1, "PBE0-D3(BJ)": -2.2, "r²SCAN-D4": -3.4, "ωB97M(2)": -3.6, "CCSD(T)": -3.6}, "spread_across_methods_in_powers_of_ten": 1.4, "in_ωB97M-V": {"set_by": "the saddle", "ΔH_kJ_per_mol": 63, "log10_of_the_prefactor_of_exp(−ΔH/RT)_per_s": 2.7}}, "400 °C": {"log10_of_the_rate_per_s": {"ωB97M-V": -2.2, "PBE0-D3(BJ)": -1.4, "r²SCAN-D4": -2.5, "ωB97M(2)": -2.6, "CCSD(T)": -2.6}, "spread_across_methods_in_powers_of_ten": 1.2, "in_ωB97M-V": {"set_by": "the saddle", "ΔH_kJ_per_mol": 64, "log10_of_the_prefactor_of_exp(−ΔH/RT)_per_s": 2.8}}}, "species": [{"species": "TaI5", "name": "tantalum pentaiodide", "formula": "I5Ta", "spin": "singlet", "starts_relaxed": {"by the learned potential": 16, "by DFT, until clearly higher": 3}, "in_PBE0-D3(BJ)": {"bonds_to_the_centre": [{"ligand": "I", "count": 2, "distances_Å": {"Ta–I": 2.693}, "bond_order": 1.03, "relaxed_force_constant_N_per_m": 134, "ligand's_intrinsic_charge_e": -0.2}, {"ligand": "I", "count": 3, "distances_Å": {"Ta–I": 2.639}, "bond_order": 1.14, "relaxed_force_constant_N_per_m": 139, "ligand's_intrinsic_charge_e": -0.13}], "angles_degrees": {"I–Ta–I": [90, 120, 180]}, "centre's_charge_e": {"intrinsic": 0.79, "Bader": 1.96}, "dipole_moment_D": 0.0, "highest_filled_level_eV": -7.27, "orbital_gap_eV": 3.41, "zero_point_energy_kJ_per_mol": 8.3, "entropy_at_298_K_J_per_mol_K": 478, "strongest_harmonic_infrared_bands_[cm⁻¹,km/mol]": [[197, 86], [215, 80]], "atoms_Å": "Ta 0.000 0.000 0.000; I 1.691 2.094 -0.089; I 1.513 -1.142 1.836; I -1.691 -2.094 0.089; I 0.448 -0.469 -2.559; I -1.960 1.614 0.723"}}, {"species": "SiH4", "name": "silane", "formula": "H4Si", "smiles": "[SiH4]", "spin": "singlet"}, {"species": "TaHI4", "name": "hydridotetraiodotantalum", "formula": "HI4Ta", "spin": "singlet", "starts_relaxed": {"by the learned potential": 16, "by DFT, until clearly higher": 4}, "in_PBE0-D3(BJ)": {"bonds_to_the_centre": [{"ligand": "H", "count": 1, "distances_Å": {"Ta–H": 1.715}, "bond_order": 0.82, "relaxed_force_constant_N_per_m": 229, "ligand's_intrinsic_charge_e": -0.15}, {"ligand": "I", "count": 2, "distances_Å": {"Ta–I": 2.621}, "bond_order": 1.16, "relaxed_force_constant_N_per_m": 175, "ligand's_intrinsic_charge_e": -0.14}, {"ligand": "I", "count": 2, "distances_Å": {"Ta–I": 2.651}, "bond_order": 1.09, "relaxed_force_constant_N_per_m": 166, "ligand's_intrinsic_charge_e": -0.17}], "angles_degrees": {"H–Ta–I": [75, 122], "I–Ta–I": [98, 117, 149]}, "centre's_charge_e": {"intrinsic": 0.77, "Bader": 1.95}, "dipole_moment_D": 0.74, "highest_filled_level_eV": -7.25, "orbital_gap_eV": 3.78, "zero_point_energy_kJ_per_mol": 26.8, "entropy_at_298_K_J_per_mol_K": 443, "strongest_harmonic_infrared_bands_[cm⁻¹,km/mol]": [[205, 45], [214, 70], [536, 14], [871, 30], [1992, 58]], "atoms_Å": "Ta 0.000 0.000 0.000; H 0.162 1.479 -0.853; I 1.676 -0.678 1.898; I -1.933 -1.688 -0.534; I 1.554 -0.549 -2.077; I -1.420 1.766 1.377"}}, {"species": "SiH3I", "name": "iodosilane", "formula": "H3ISi", "spin": "singlet", "starts_relaxed": {"by the learned potential": 16, "by DFT, until clearly higher": 3}, "in_PBE0-D3(BJ)": {"bonds_to_the_centre": [{"ligand": "H", "count": 3, "distances_Å": {"Si–H": 1.48}, "bond_order": 0.94, "relaxed_force_constant_N_per_m": 289, "ligand's_intrinsic_charge_e": -0.11}, {"ligand": "I", "count": 1, "distances_Å": {"Si–I": 2.44}, "bond_order": 1.01, "relaxed_force_constant_N_per_m": 189, "ligand's_intrinsic_charge_e": -0.18}], "angles_degrees": {"H–Si–H": [110], "H–Si–I": [108]}, "centre's_charge_e": {"intrinsic": 0.5, "Bader": 2.59}, "dipole_moment_D": 1.17, "highest_filled_level_eV": -7.75, "orbital_gap_eV": 6.81, "zero_point_energy_kJ_per_mol": 66.1, "entropy_at_298_K_J_per_mol_K": 271, "strongest_harmonic_infrared_bands_[cm⁻¹,km/mol]": [[364, 26], [898, 351], [939, 84], [2236, 64], [2254, 135]], "atoms_Å": "Si 0.000 0.000 0.000; H -0.075 -1.368 -0.560; H -1.355 0.510 0.305; H 0.696 0.907 -0.940; I 1.277 -0.087 2.078"}}], "run_times": ["search over shapes, conformers and spins, with the learned potential OrbMol-v2, 4 runs (5 to 6 atoms): 10 to 21 s each on 4 vCPUs (AMD EPYC).", "PBE0-D3(BJ) relaxations and vibrations, in the DFT code, 2 runs (6 atoms): 948 to 1,036 s each on 8 vCPUs (AMD EPYC).", "single points in four functionals, with PBE0's charges and bond orders, in the DFT code, 2 runs (6 atoms): 112 to 277 s each on 8 vCPUs (AMD EPYC).", "PBE0-D3(BJ) relaxations and vibrations, in the DFT code, 2 runs (5 atoms): 10 to 55 s each on 4 vCPUs (AMD EPYC).", "single points in four functionals, with PBE0's charges and bond orders, in the DFT code, 2 runs (5 atoms): 12 to 19 s each on 4 vCPUs (AMD EPYC).", "PBE0 single points without and with spin–orbit coupling, in the DFT code, 3 runs (6 to 11 atoms): 11 to 30 s each on 8 vCPUs (AMD EPYC).", "CCSD(T) in a triple-zeta basis, and MP2 in a quadruple-zeta one, in the DFT code, 2 runs (6 to 11 atoms): 33 to 37 s each on one H200.", "PBE0 single points without and with spin–orbit coupling, in the DFT code, 2 runs (5 atoms): 2 to 4 s each on 4 vCPUs (AMD EPYC).", "CCSD(T) in a triple-zeta basis, and MP2 in a quadruple-zeta one, in the DFT code (5 atoms): 5 s on 4 vCPUs (AMD EPYC).", "CCSD(T) in a triple-zeta basis, and MP2 in a quadruple-zeta one, in the DFT code (6 atoms): 201 s on 16 vCPUs (AMD EPYC).", "CCSD(T) in a triple-zeta basis, and MP2 in a quadruple-zeta one, in the DFT code (5 atoms): 5 s on 8 vCPUs (AMD EPYC).", "search for the saddle point, with the learned potential OrbMol-v2 (11 atoms): 101 s on 4 vCPUs (AMD EPYC).", "PBE0-D3(BJ) saddle search and vibrations, in the DFT code (11 atoms): 693 s on 16 vCPUs (AMD EPYC).", "single points in four functionals, with PBE0's charges and bond orders, in the DFT code (11 atoms): 176 s on 16 vCPUs (AMD EPYC)."]}